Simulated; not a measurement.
{"material": "CrP₂ on ZnO(10-10)", "family": "contacts to zinc oxide and gallium oxide", "design": {"semiconductor": "ZnO", "face": "(10-10)", "contact": "CrP2"}, "name": "CrP₂ on ZnO(10-10)", "semiconductor": "ZnO", "semiconductor_face": "(10-10)", "contact": "CrP2", "contact_structure": "relaxed from COD 2107004", "contact_space_group": "C2/m", "spin": "none, so any magnetic order is left out", "terminating_element": null, "segregated_element": null, "method": "Periodic cells of alternating semiconductor and contact, each with two interfaces and its own orientation of the contact, which takes the strain. The learned potential PET-MAD chose each cell's endings and arrangement. Our DFT code then relaxed all but the semiconductor's middle in r²SCAN (PAW, 480 eV). A barrier joins r²SCAN's Fermi level to the bulk's HSE06 band edges through the electrostatic potential in that middle, with spin–orbit coupling in the valence edge. It and the interface energy are means of the cell's two interfaces. The interface energy is against the bulk semiconductor and the strained contact, whose strain energy is the learned potential's, at the chemical potentials given, which are in the middle of any range that is left free, and against the pure element for any added atoms. That with no reservoir has each cell at the potentials that favour it least, of those that the two crystals allow. A relaxation has settled once its forces are under 0.12 eV/Å and the next step promises under 0.03 eV, or once they are under 0.35 eV/Å and two steps have gained under 0.03 eV.", "check_against_measurements": {"summary": "This method failed its comparison with measurements on such contacts. Against published electron barriers of 28 contacts on ZnO and β-Ga₂O₃, it was 0.57 eV off (root mean square), and 0.28 eV too low on average. The difference between two contacts was 0.75 eV off, which is worse than the 0.25 eV of predicting none, as it makes barriers vary with the metal far more than measured ones do. Compounds and interface energies are unchecked. That comparison came before the search was made to favour stoichiometric faces, and a rerun of most of its cases was still worse than predicting none. The calculated gaps of ZnO and β-Ga₂O₃ are only 2.50 and 4.19 eV, against a measured 3.35 (as quoted in Allen's thesis, University of Canterbury, 2008) and 4.88 (as quoted by Mock et al., Physical Review B 96, 245205, 2017), so hole barriers are probably too low. So these values are this method's, and aren't known to be a real contact's.", "properties": {}}, "notes": ["with one cell, the barrier is that of the arrangement found, and another search could give a different one", "every interface is clean and at 0 K; the search lets the outer 3 to 4 Å of each crystal mix, which for a reactive metal can take up most or all of the contact, as that may be only 11 Å thick", "the search is short and can miss the lowest arrangement, and the barriers have no image lowering or band bending", "the k-mesh is shifted to leave out the zone's centre, so states at a band's very edge aren't sampled; a negative barrier means that the Fermi level lies in the band, and its size is rough", "VASP supplied the band edges' small steps from the k-mesh to the true extrema, and the spin–orbit shift", "in choosing the cells, any more or less O than a stoichiometric face has was priced at whichever end of the semiconductor's range of chemical potentials favours it least"], "caution": "Some of these results are doubtful; see the notes after them.", "electron_barrier_eV": -0.03, "hole_barrier_eV": 2.53, "hse06_band_gap_eV": 2.5, "interface_energy_J_per_m2": 1.48, "interface_energy_with_no_reservoir_J_per_m2": 1.53, "values_are": "means over the cells", "cells_without_a_result": 0, "barrier_standard_error_eV": 0.27, "barrier_standard_error_is": "from the 0.27 eV by which such a contact's cells usually scatter", "chemical_potentials_against_the_elements_eV": {"Zn": -1.64, "O": -1.64, "Cr": -0.66, "P": -0.33}, "cells": [{"contact_face": "(110)", "contact_strains_percent": [-0.9, -5.6], "area_angstrom2": 50.8, "formula": "Cr18O51P37Zn51", "electron_barrier_eV": -0.03, "hole_barrier_eV": 2.53, "interface_energy_J_per_m2": 1.48, "rough_electron_barriers_at_the_semiconductors_upper_and_lower_faces_from_the_field_in_its_middle_eV": [0.07, -0.14], "k_mesh": [4, 4, 1], "largest_force_eV_per_angstrom": 0.074, "relaxation_settled": true, "thickest_mixed_layer_angstrom": 0.0, "contact_atoms": 55, "contact_atoms_over_3.6_angstrom_from_the_semiconductors": 36, "structure_from_the_learned_potential": {"lattice_angstrom": [[3.239, 5.226, 0.0], [-6.478, 5.226, 0.0], [2.808, -1.569, 38.051]], "species": ["P", "P", "P", "P", "Cr", "Cr", "P", "P", "Cr", "P", "P", "P", "P", "Zn", "O", "O", "Zn", "Zn", "O", "O", "Zn", "Zn", "O", "O", "Zn", "O", "Zn", "O", "Zn", "O", "Zn", "Zn", "O", "O", "Zn", "Zn", "O", "O", "O", "O", "Zn", "Zn", "Zn", "Zn", "O", "Zn", "O", "Zn", "O", "Zn", "O", "Zn", "O", "Zn", "O", "Zn", "O", "Zn", "O", "Zn", "O", "Zn", "O", "Zn", "O", "Zn", "O", "Zn", "O", "Zn", "O", "Zn", "O", "Zn", "O", "Zn", "O", "Zn", "O", "Zn", "O", "Zn", "O", "Zn", "O", "Zn", "O", "Zn", "O", "Zn", "O", "Zn", "Zn", "Zn", "O", "O", "O", "O", "Zn", "Zn", "Zn", "O", "O", "Zn", "O", "O", "Zn", "O", "Zn", "O", "O", "Zn", "Zn", "Zn", "O", "P", "Cr", "P", "P", "Cr", "Cr", "P", "P", "P", "P", "P", "P", "Cr", "Cr", "P", "P", "Cr", "Cr", "P", "P", "P", "P", "Cr", "Cr", "P", "P", "P", "P", "Cr", "Cr", "P", "P", "P", "P", "Cr", "Cr", "P", "P", "P", "P", "Cr", "Cr"], "cartesian_positions_angstrom": [[-0.456, 1.653, -16.419], [-3.786, 4.242, -16.209], [-4.505, 6.492, -15.724], [-1.251, 3.916, -15.648], [0.828, 3.073, -15.154], [-2.392, 5.823, -15.108], [-3.522, 9.309, -14.934], [-0.111, 6.508, -14.841], [-3.011, 3.408, -14.134], [-2.026, 7.953, -14.11], [1.61, 5.411, -13.801], [-0.727, 2.29, -13.576], [-2.983, 5.372, -12.922], [1.368, 2.633, -12.368], [1.386, 4.93, -12.332], [-4.306, 5.934, -12.184], [-1.35, 7.785, -11.974], [-2.093, 3.101, -11.913], [-1.794, 5.796, -11.897], [1.578, 3.06, -10.414], [1.609, 5.057, -10.326], [-4.798, 5.226, -10.323], [-1.607, 8.454, -10.215], [-1.643, 3.24, -10.104], [-1.615, 5.213, -9.999], [-0.01, 0.522, -9.473], [-3.292, 7.808, -9.366], [0.088, 5.81, -9.336], [0.018, 2.502, -9.343], [-3.279, 5.836, -9.253], [-0.022, 7.777, -9.2], [-3.236, 10.422, -7.509], [-3.252, 8.444, -7.516], [0.008, 3.192, -7.513], [0.025, 5.17, -7.418], [-3.26, 5.197, -7.377], [-3.248, 3.221, -7.399], [1.645, 5.832, -6.559], [-1.603, 5.833, -6.546], [-4.897, 5.844, -6.542], [-4.855, 7.821, -6.529], [-1.658, 7.814, -6.513], [-1.599, 2.585, -6.514], [-1.618, 5.225, -4.644], [-1.615, 3.247, -4.679], [-4.864, 5.227, -4.648], [-1.624, 8.473, -4.677], [1.624, 5.228, -4.654], [1.619, 3.247, -4.69], [-3.239, 2.62, -3.74], [0.0, 5.866, -3.74], [-3.239, 7.846, -3.74], [-3.239, 5.866, -3.74], [0.0, 2.62, -3.74], [0.0, 0.64, -3.74], [0.0, 5.233, -1.87], [0.0, 3.253, -1.87], [-3.239, 5.233, -1.87], [-3.239, 3.253, -1.87], [0.0, 0.008, -1.87], [-3.239, 8.479, -1.87], [-1.619, 2.62, -0.935], [1.619, 5.866, -0.935], [-1.619, 7.846, -0.935], [-1.619, 5.866, -0.935], [1.619, 2.62, -0.935], [-4.858, 5.866, -0.935], [1.619, 5.233, 0.935], [1.619, 3.253, 0.935], [-1.619, 5.233, 0.935], [-1.619, 3.253, 0.935], [-4.858, 5.233, 0.935], [-1.619, 8.479, 0.935], [0.0, 2.62, 1.87], [0.0, 0.64, 1.87], [-3.239, 2.62, 1.87], [0.0, 5.866, 1.87], [-3.239, 7.846, 1.87], [-3.239, 5.866, 1.87], [0.0, 0.008, 3.74], [-3.239, 8.479, 3.74], [0.0, 5.233, 3.74], [0.0, 3.253, 3.74], [-3.239, 5.233, 3.74], [-3.239, 3.253, 3.74], [1.618, 2.616, 4.651], [-4.867, 5.861, 4.675], [-1.618, 2.614, 4.651], [1.617, 5.858, 4.694], [-1.618, 7.851, 4.66], [-1.611, 5.87, 4.673], [-1.576, 5.205, 6.504], [-4.912, 5.229, 6.522], [1.61, 5.21, 6.537], [1.608, 3.236, 6.534], [-1.607, 3.23, 6.54], [-1.587, 8.471, 6.556], [-3.234, 5.879, 7.348], [-3.233, 7.856, 7.426], [0.027, 7.773, 7.44], [0.001, 2.61, 7.476], [-0.038, 0.621, 7.532], [0.008, 5.801, 7.559], [-3.199, 5.103, 9.078], [-3.276, 8.49, 9.298], [-3.102, 3.178, 9.328], [3.075, 5.231, 9.389], [0.049, 3.221, 9.368], [0.095, 5.221, 9.437], [-4.822, 5.73, 10.06], [-1.71, 5.974, 10.095], [-4.84, 7.804, 10.263], [-1.573, 8.171, 10.287], [-1.546, 2.706, 10.514], [1.603, 5.879, 10.578], [-2.157, 5.95, 11.725], [-4.438, 5.26, 11.819], [-0.845, 4.297, 12.292], [-4.149, 7.494, 12.498], [1.446, 5.465, 12.587], [-1.787, 8.06, 12.744], [-2.94, 9.974, 13.23], [0.287, 7.281, 13.302], [-3.608, 4.377, 13.798], [-0.503, 1.721, 13.829], [0.631, 4.438, 14.407], [-2.594, 7.054, 14.516], [-4.782, 6.28, 14.513], [-1.536, 3.63, 14.532], [-1.211, 5.688, 15.392], [-4.468, 8.334, 15.391], [0.97, 6.478, 15.438], [-2.262, 9.116, 15.434], [-0.11, 0.568, 16.06], [-3.352, 3.167, 16.079], [-0.845, 2.813, 16.663], [-4.092, 5.425, 16.651], [-5.195, 7.329, 17.341], [-1.952, 4.704, 17.342], [-3.009, 8.123, 17.346], [0.233, 5.496, 17.353], [-1.621, 6.765, 18.217], [1.613, 4.148, 18.242], [-2.672, 2.325, 18.25], [-5.913, 4.941, 18.252], [-0.528, 1.612, 18.948], [-3.777, 4.217, 18.911], [-1.267, 3.867, 19.515], [-4.515, 6.482, 19.523], [0.863, 3.163, 20.175], [-2.352, 5.777, 20.127], [-3.434, 9.182, 20.202], [-0.166, 6.558, 20.19], [-2.057, 7.82, 21.082], [1.214, 5.223, 21.114], [-3.103, 3.393, 21.044], [0.168, 0.762, 21.107]]}, "structure_relaxed_in_r2scan": {"lattice_angstrom": [[3.239, 5.226, 0.0], [-6.478, 5.226, 0.0], [2.877, -1.701, 37.986]], "species": ["P", "P", "P", "P", "Cr", "Cr", "P", "P", "Cr", "P", "P", "P", "P", "Zn", "O", "O", "Zn", "Zn", "O", "O", "Zn", "Zn", "O", "O", "Zn", "O", "Zn", "O", "Zn", "O", "Zn", "Zn", "O", "O", "Zn", "Zn", "O", "O", "O", "O", "Zn", "Zn", "Zn", "Zn", "O", "Zn", "O", "Zn", "O", "Zn", "O", "Zn", "O", "Zn", "O", "Zn", "O", "Zn", "O", "Zn", "O", "Zn", "O", "Zn", "O", "Zn", "O", "Zn", "O", "Zn", "O", "Zn", "O", "Zn", "O", "Zn", "O", "Zn", "O", "Zn", "O", "Zn", "O", "Zn", "O", "Zn", "O", "Zn", "O", "Zn", "O", "Zn", "Zn", "Zn", "O", "O", "O", "O", "Zn", "Zn", "Zn", "O", "O", "Zn", "O", "O", "Zn", "O", "Zn", "O", "O", "Zn", "Zn", "Zn", "O", "P", "Cr", "P", "P", "Cr", "Cr", "P", "P", "P", "P", "P", "P", "Cr", "Cr", "P", "P", "Cr", "Cr", "P", "P", "P", "P", "Cr", "Cr", "P", "P", "P", "P", "Cr", "Cr", "P", "P", "P", "P", "Cr", "Cr", "P", "P", "P", "P", "Cr", "Cr"], "cartesian_positions_angstrom": [[-0.502, 1.748, -16.411], [-3.804, 4.332, -16.236], [-4.553, 6.568, -15.714], [-1.295, 3.986, -15.704], [0.817, 3.163, -15.147], [-2.456, 5.878, -15.084], [-3.514, 9.38, -14.956], [-0.185, 6.614, -14.829], [-2.943, 3.486, -14.138], [-2.099, 8.017, -14.024], [1.628, 5.486, -13.805], [-0.794, 2.352, -13.621], [-2.956, 5.423, -12.921], [1.464, 2.634, -12.482], [1.454, 4.919, -12.357], [-4.291, 5.935, -12.158], [-1.28, 7.824, -11.957], [-2.103, 3.06, -11.883], [-1.798, 5.832, -11.865], [1.586, 3.073, -10.433], [1.607, 5.067, -10.38], [-4.793, 5.238, -10.341], [-1.611, 8.481, -10.168], [-1.62, 3.281, -10.064], [-1.614, 5.246, -10.008], [-0.016, 0.53, -9.472], [-3.298, 7.823, -9.386], [0.104, 5.828, -9.333], [0.038, 2.51, -9.376], [-3.282, 5.854, -9.226], [-0.01, 7.8, -9.212], [-3.234, 10.427, -7.541], [-3.252, 8.451, -7.499], [0.017, 3.192, -7.505], [0.034, 5.169, -7.451], [-3.26, 5.195, -7.389], [-3.245, 3.221, -7.38], [1.649, 5.832, -6.555], [-1.595, 5.83, -6.542], [-4.899, 5.843, -6.533], [-4.851, 7.82, -6.536], [-1.658, 7.812, -6.526], [-1.59, 2.585, -6.528], [-1.616, 5.223, -4.659], [-1.615, 3.244, -4.672], [-4.866, 5.223, -4.661], [-1.625, 8.47, -4.669], [1.625, 5.228, -4.671], [1.619, 3.248, -4.678], [-3.239, 2.62, -3.74], [0.0, 5.866, -3.74], [-3.239, 7.846, -3.74], [-3.239, 5.866, -3.74], [0.0, 2.62, -3.74], [0.0, 0.64, -3.74], [0.0, 5.233, -1.87], [0.0, 3.253, -1.87], [-3.239, 5.233, -1.87], [-3.239, 3.253, -1.87], [0.0, 0.008, -1.87], [-3.239, 8.479, -1.87], [-1.619, 2.62, -0.935], [1.619, 5.866, -0.935], [-1.619, 7.846, -0.935], [-1.619, 5.866, -0.935], [1.619, 2.62, -0.935], [-4.858, 5.866, -0.935], [1.619, 5.233, 0.935], [1.619, 3.253, 0.935], [-1.619, 5.233, 0.935], [-1.619, 3.253, 0.935], [-4.858, 5.233, 0.935], [-1.619, 8.479, 0.935], [0.0, 2.62, 1.87], [0.0, 0.64, 1.87], [-3.239, 2.62, 1.87], [0.0, 5.866, 1.87], [-3.239, 7.846, 1.87], [-3.239, 5.866, 1.87], [0.0, 0.008, 3.74], [-3.239, 8.479, 3.74], [0.0, 5.233, 3.74], [0.0, 3.253, 3.74], [-3.239, 5.233, 3.74], [-3.239, 3.253, 3.74], [1.617, 2.614, 4.67], [-4.866, 5.859, 4.664], [-1.617, 2.613, 4.669], [1.616, 5.858, 4.68], [-1.618, 7.852, 4.682], [-1.611, 5.87, 4.662], [-1.576, 5.209, 6.518], [-4.907, 5.232, 6.537], [1.607, 5.217, 6.55], [1.603, 3.242, 6.527], [-1.607, 3.234, 6.532], [-1.593, 8.474, 6.556], [-3.233, 5.884, 7.34], [-3.242, 7.858, 7.454], [0.028, 7.783, 7.473], [-0.002, 2.63, 7.511], [-0.036, 0.64, 7.509], [0.005, 5.808, 7.553], [-3.182, 5.143, 9.108], [-3.303, 8.515, 9.29], [-3.093, 3.212, 9.319], [3.075, 5.254, 9.393], [0.043, 3.246, 9.377], [0.065, 5.244, 9.474], [-4.826, 5.76, 10.037], [-1.706, 6.038, 10.091], [-4.85, 7.822, 10.296], [-1.571, 8.213, 10.3], [-1.554, 2.74, 10.56], [1.6, 5.896, 10.553], [-2.164, 6.042, 11.74], [-4.465, 5.349, 11.824], [-0.867, 4.362, 12.317], [-4.207, 7.538, 12.554], [1.436, 5.515, 12.588], [-1.813, 8.153, 12.747], [-2.962, 10.072, 13.244], [0.271, 7.364, 13.317], [-3.649, 4.441, 13.838], [-0.547, 1.756, 13.844], [0.6, 4.468, 14.393], [-2.635, 7.087, 14.513], [-4.817, 6.335, 14.529], [-1.571, 3.672, 14.55], [-1.217, 5.739, 15.373], [-4.482, 8.398, 15.398], [0.959, 6.508, 15.434], [-2.274, 9.155, 15.432], [-0.121, 0.594, 16.052], [-3.362, 3.18, 16.077], [-0.864, 2.826, 16.659], [-4.098, 5.452, 16.649], [-5.202, 7.34, 17.324], [-1.96, 4.714, 17.324], [-3.017, 8.109, 17.321], [0.224, 5.477, 17.325], [-1.601, 6.777, 18.201], [1.639, 4.164, 18.229], [-2.653, 2.311, 18.225], [-5.894, 4.934, 18.23], [-0.517, 1.591, 18.916], [-3.757, 4.198, 18.88], [-1.249, 3.858, 19.479], [-4.496, 6.462, 19.49], [0.89, 3.129, 20.132], [-2.332, 5.748, 20.1], [-3.408, 9.132, 20.168], [-0.145, 6.501, 20.162], [-1.991, 7.801, 21.034], [1.266, 5.188, 21.066], [-3.057, 3.354, 20.986], [0.192, 0.722, 21.063]]}}], "notes_on_the_results": {"notes": ["at electron barriers under 0.37 eV the Fermi level is inside r²SCAN's own conduction band, whose electrons may hold the barrier up", "the search could add or remove atoms at the chemical potentials given, as if from a reservoir, and the interface energy includes what that gained; had the two crystals been their only source, with pure elements left over, the same cells would give 1.53 J/m², or less if those elements reacted in turn"]}, "run_times": ["structure search with the learned potential PET-MAD (157 atoms): 868 s on 16 vCPUs (AMD EPYC).", "r²SCAN relaxation in our DFT code (157 atoms): 143 s on 16 vCPUs (AMD EPYC).", "r²SCAN single point in our DFT code (157 atoms): 625 s on 16 vCPUs (Intel Xeon)."]}